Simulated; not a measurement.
{"formula": "CsGeBr3", "space_group": "R3m", "property": "the band gap in LAK, TASK, mTASK or HLE17, semilocal stand-ins for a hybrid", "method": {"name": "a meta-GGA made for gaps, starting from the crystal as relaxed in r²SCAN+rVV10", "program": "VASP 6.6.1", "settings": {"functional": "HLE17"}, "run_in": "HLE17", "in_general": "Each meta-GGA is self-consistent on the ground state's structure and magnetic order, without spin–orbit coupling. Against measured gaps, our mean signed errors for s–p semiconductors and for insulators over 4.5 eV were: TASK +0.1 and −0.5 eV, mTASK +0.4 and +0.5, LAK −0.2 and −2.4, HLE17 −0.3 and −1.7, and r²SCAN −0.6 and −2.5. All were low for oxides with empty d shells, and TASK averaged −0.7 in oxides and fluorides. VASP gives the levels, and our own scripts find the band edges. Any check in GPAW calls Libxc through a wrapper of our own for LAK and HLE17, and makes some of its PAW files afresh.", "caveats": ["HLE17's authors scaled its exchange and correlation empirically, partly to match semiconductors' measured band gaps, and this crystal may have been among those used."]}, "values": {"band_gap_in_HLE17_in_eV": 1.81, "excess_of_the_least_direct_gap_over_the_band_gap_in_HLE17_in_eV": 0}, "structure": {"cell": {"a": 7.827, "c": 9.849}, "sites": [["Cs", "3a", 0, 0, 0], ["Ge", "3a", 0, 0, 0.4767], ["Br", "9b", 0.1606, 0.8394, 0.3423]], "relaxed_in": "r²SCAN+rVV10", "starting_structure": "a calculated one from the Materials Project"}, "notes_on_the_results": {"notes": ["Band gap in HLE17, by VASP, on the structure that r²SCAN+rVV10 gave: 1.81 eV, direct, at the zone-boundary point k = (0, 0, 1.5). Here k is in the reciprocal axes of the conventional cell.", "Band gap in r²SCAN+rVV10 itself, by our DFT code in the ground state: 1.20 eV, direct, at the zone-boundary point k = (0, 0, 1.5)."]}, "run_times": {"this_calculation": ["VASP, HLE17 ground state and band-edge search (5 atoms, 54 k-points): 1.8 min on 16 vCPUs (Intel Xeon)."]}}